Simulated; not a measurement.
{"formula": "KLi2AsSe4", "space_group": "I-42m", "property": "point defect", "of": {"defect": "Li on K's site"}, "method": {"name": "r²SCAN+rVV10 supercell at one k-point, searched from several starting structures in PBEsol, corrected for its size, and set against HSE06's band edges", "program": "VASP 6.6.1, with our DFT code for the band edges and the permittivity, and pydefect 0.10.1 for the correction"}, "notes": ["Charges from +2 to −2 were calculated, in a supercell of 48 atoms whose images lie 10.9 Å apart. There, at one mean-value k-point, away from Γ, VASP relaxed 17 defect structures with PBEsol, and then, with r²SCAN+rVV10, the best at each charge that the defect held. A relaxation stops, often at its first step in the second functional, once it is predicted to gain under 4 meV more in the first or 8 meV in the second, and that gain is counted. One that runs out of steps may have up to 50 meV left. The size correction (after Kumagai and Oba) uses a static permittivity of 7.4 to 8.5 by axis.", "An electron that might trap itself beside it wasn't sought. Only the nearest neighbours are listed, so longer bonds may be left out.", "The remaining notes are on the crystal's structure and ground state.", "The gap in r²SCAN+rVV10 is typically 20 to 30% too narrow, by our tests."], "caution": "Some of these results are doubtful; see the notes after them.", "structure": {"cell": {"a": 6.912, "c": 8.443}, "sites": [["K", "2a", 0, 0, 0], ["Li", "4d", 0, 0.5, 0.25], ["As", "2b", 0, 0, 0.5], ["Se", "8i", 0.1954, 0.1954, 0.343]], "relaxed_in": "r²SCAN+rVV10", "starting_structure": "a calculated one from the Alexandria database"}, "values": {"stable_charges": null, "transition_levels": null, "formation_energy_with_fermi_level_at_valence_band_top_eV": null, "formation_energy_with_fermi_level_in_mid_gap_eV": null}, "ground_state": {"method": "r²SCAN+rVV10", "program": "our DFT code", "energy_above_hull_meV_per_atom": 0, "magnetic_order": "none"}, "notes_on_the_results": {"notes": ["The band edges are HSE06's, by our DFT code, 1.8 eV apart. Aligned by the mean electrostatic potential, HSE06's valence-band top lies 0.33 eV below r²SCAN+rVV10's, and its conduction-band bottom 0.31 eV above r²SCAN+rVV10's, whose gap is 1.16 eV with the supercell's settings. Unless it is said below, a deep level stays put while those edges move, so its depth changes by that edge's shift.", "The defect's levels aren't settled, since at a charge of +2 the whole cell rearranged. Started from the same rearrangement, the perfect supercell gains nothing that matters in PBEsol, so the rearrangement is the defect's own, and reaches too far for this cell.", "The study goes on without counting those runs of the defect, so none of the numbers below is settled. That leaves no calculated state at a charge of +2, though one there may be stable. It may lie far lower, so any formation energy below may be far too high, and any charge beyond those that were calculated is a guess. As the Fermi level rises through the gap, the defect's charge goes from +1 to 0. (+1/0) lies 0.22 eV above the valence-band top and 1.57 eV below the conduction-band bottom: its hole traps itself on a pair of Se that were 3.76 Å apart. That comes from the closed shell's own orbital, counted from the band edge, which avoids the self-interaction that spreads such a carrier. This level moves with that edge, so HSE06's shift is no part of its depth. This study doesn't try the perfect crystal, which may trap a hole as deeply by itself.", "At a charge of 0, it has 6 Se at 2.73 to 3.54 Å, where K had 8 Se at 3.26 to 3.47 Å (of which 2 Se are now 3.66 to 3.88 Å away), and lies 0.6 Å off the site. At a charge of +1 the defect has the trapped hole. It is shared by two Se, which close from 3.76 to 3.37 Å and hold 42% and 41% of its orbital. Farther out, one Li at 3.54 Å moves most, by 1.13 Å.", "Formation energy, not settled: 0.45 eV with the Fermi level in mid-gap (0.23 eV at the valence-band top and 0.45 eV at the conduction-band bottom), under the conditions of growth that favour the defect most, with chemical potentials, counted from the elements at 0 K, of −2.13 eV for Li and −2.54 eV for K, in equilibrium with elemental Se, solid Li₂Se from the Materials Project and solid LiAsSe₂ from the Materials Project. Under the conditions that favour it least, it costs 0.13 eV more.", "At a charge of +1 the defect can capture an electron from the conduction-band bottom, which frees 1.57 eV. Its luminescence isn't settled, since its levels aren't, so these numbers are only for information. The atoms then move, by 5.3 amu^½ Å in mass-weighted distance, and give 0.60 eV to phonons, so the emission peaks at 0.98 eV. Of that relaxation, 0.13 eV is the correction for the cell's size, mostly for the ions' polarisation beyond it. The motion and its forces are only those within the cell. By the forces that set off that motion, the phonons' mean energy is 23 meV, and so the Huang–Rhys factor is 26. That makes the band 0.27 eV wide at half its height in the cold, and 0.43 eV at 300 K. The two states' parabolas cross 0.40 eV up, which is the classical barrier to capture without light. Any error in HSE06's gap passes into these energies.", "At a charge of +2 at least one starting structure didn't settle, or rearranged the whole cell, and is left out.", "These further numbers aren't settled. A state at a charge of +2 isn't counted, since the whole cell rearranged. If it is counted, then by r²SCAN+rVV10's own states, at +2, +1 and 0, without the trapped one, (+2/0) lies 0.04 eV above the valence-band top."], "on_the_method": {"known_error": "This sort of defect wasn't checked systematically, but donors' levels deeper than 0.1 eV were 0.4 eV from measured ones on average, and anion vacancies' 0.6 eV; formation energies were 0.5 eV off for Schottky and Frenkel pairs, nearly all in halides, and a like calculation of neutral oxygen vacancies was 0.8 eV off."}}, "run_times": {"this_property": ["Our DFT code, r²SCAN single point, 2 runs (8 atoms): 10 s (75 k-points) and 16 s (192 k-points) on 4 vCPUs (Intel Xeon).", "Our DFT code, r²SCAN single point with band energies, 3 runs (8 atoms): from 10 s (75 k-points, bands at 10 k-points) to 20 s (75 k-points, bands at 59 k-points) on 4 vCPUs (Intel Xeon), summing to 47 s.", "Our DFT code, HSE06 single point with band energies (8 atoms, 5×5×5 k-mesh, bands at 1 k-point): 72 s on 16 vCPUs (Intel Xeon).", "Our DFT code, r²SCAN DFPT Γ-point phonons, permittivity and Born charges with their ground state (8 atoms, 5×5×5 k-mesh, further k-points of its own for the field's response): 17 s on 16 vCPUs (AMD EPYC).", "pydefect, finite-size charge corrections, 27 runs: 2 to 4 s each on 4 vCPUs, summing to 66 s.", "Its runs, timed or not, include those on the perfect crystal, and any on an element, but not those behind its hull of competing phases."]}}